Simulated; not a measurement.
{"material": "amorphous In₆₁Zn₃₉ oxide", "nominal_atomic_percent": {"In": 26.46, "O": 56.62, "Zn": 16.92}, "how_its_cells_were_made": "The learned potential PET-MAD-S 1.6 cooled 6 melts of about 98 atoms (starting temperature 3000 to 3400 K) at 67 to 220 K/ps, with its pressure corrected to DFT's, to 45% of their starting temperature, and then to 300 K in a few ps. VASP, in r²SCAN+rVV10 without spin, then relaxed each glass's atoms and volume at 0 K. Springs kept the hot anions from pairing. So fast a quench leaves more disorder than a real glass has, and the composition may really crystallise or unmix.", "cell": "Number 4 of 6. One cell's values scatter about the glass's.", "atoms_in_the_cell": {"In": 26, "O": 56, "Zn": 17}, "structure": {"method": "A learned potential's quench, last relaxed in r²SCAN+rVV10 by our DFT code.", "cubic_cell_side_angstrom": 10.86, "positions_angstrom": {"In": [[8.95, 10.51, 7.87], [3.43, 4.21, 4.02], [10.13, 9.66, 2.92], [5.13, 10.6, 1.39], [1.29, 7.33, 4.27], [6.68, 10.46, 4.94], [9.45, 2.33, 5.44], [2.91, 0.41, 9.56], [6.35, 3.46, 5.35], [0.82, 10.32, 6.2], [10.81, 4.62, 9.92], [2.25, 6.25, 9.69], [7.93, 1.33, 2.79], [8.01, 9.77, 10.85], [2.91, 3.18, 0.6], [6.0, 0.5, 8.86], [0.94, 1.42, 3.37], [4.81, 7.96, 10.14], [7.28, 7.97, 2.37], [3.81, 9.1, 7.26], [9.42, 8.01, 5.82], [8.34, 4.07, 1.11], [3.44, 1.38, 6.28], [0.82, 4.49, 6.3], [8.2, 3.14, 8.76], [3.83, 9.66, 4.16]], "O": [[4.12, 4.46, 1.93], [7.65, 1.31, 7.97], [0.54, 0.12, 1.71], [9.34, 2.26, 1.51], [6.72, 3.52, 10.22], [2.78, 5.13, 5.83], [5.94, 0.41, 3.15], [7.47, 1.67, 4.97], [5.5, 5.25, 4.42], [3.43, 9.74, 2.19], [8.82, 5.0, 10.06], [6.23, 6.62, 9.37], [2.01, 5.69, 3.26], [6.77, 3.07, 2.18], [3.23, 7.32, 0.4], [7.14, 5.93, 1.6], [4.32, 1.65, 8.26], [9.87, 0.78, 3.97], [6.73, 4.14, 7.39], [2.82, 8.27, 5.38], [1.84, 2.17, 9.85], [2.2, 0.36, 4.74], [6.66, 0.58, 0.04], [2.07, 2.92, 2.56], [10.49, 8.98, 7.52], [10.38, 0.96, 6.91], [8.74, 7.89, 0.63], [1.25, 4.92, 8.35], [1.8, 9.67, 10.19], [2.4, 10.63, 7.49], [8.17, 9.7, 6.05], [7.31, 9.43, 8.81], [6.07, 8.79, 0.77], [0.29, 3.3, 4.53], [8.29, 4.25, 4.77], [4.55, 9.84, 9.19], [3.82, 4.54, 9.65], [4.12, 1.42, 0.45], [0.67, 8.12, 2.27], [8.81, 7.6, 3.74], [5.92, 8.54, 3.96], [8.26, 10.1, 2.16], [9.78, 10.47, 9.93], [3.37, 7.36, 8.39], [4.78, 10.51, 5.89], [5.27, 7.63, 6.68], [7.83, 6.85, 6.47], [4.43, 2.69, 5.03], [0.29, 6.99, 10.1], [10.07, 2.59, 9.68], [1.87, 2.64, 7.0], [9.95, 5.25, 2.05], [9.69, 3.74, 7.15], [0.11, 9.05, 4.75], [1.51, 4.8, 0.47], [10.68, 6.21, 5.36]], "Zn": [[6.2, 6.97, 5.11], [7.72, 6.53, 10.57], [8.4, 5.08, 6.6], [0.64, 4.29, 2.67], [5.65, 4.71, 9.04], [10.37, 1.13, 0.25], [9.23, 5.68, 3.85], [5.85, 2.38, 0.57], [2.94, 6.02, 1.65], [0.21, 8.86, 9.44], [1.81, 9.36, 1.2], [3.76, 6.4, 6.68], [10.45, 6.97, 1.08], [5.9, 4.85, 2.52], [2.9, 3.39, 8.45], [0.44, 2.07, 8.26], [6.85, 7.8, 7.86]]}}, "density": {"method": "The volume that VASP's r²SCAN+rVV10 gave after the learned potential's quench.", "known_error": "It was 4% from the measured density (root mean square) in 45 oxide glasses and dense films.", "g_per_cm3": 6.47}, "thermal_conductivity": {"method": "Calculated by the harmonic theory of Allen and Feldman, in r²SCAN+rVV10 without spin, by our plane-wave PAW DFT code. That relaxed the cell's atoms again at its volume, to 0.003 eV/Å, and found its force constants by perturbation theory, at 500 eV and Γ. They were interpolated to 4×4×4 wavevectors, with the long-ranged forces of the Born charges. A mode's diffusivity sums its couplings to the others by the heat flux, and we gave that sum's delta function a Gaussian's standard deviation of 0.96 meV, which is four spacings of the lower half of the modes. The modes have Bose–Einstein statistics, and the structure is frozen at every temperature. Anharmonicity, the long free paths of sound waves, any electrons' heat and a film's interfaces are left out.", "known_error": "It usually reads low, and it failed its check on films. For about 55 bulk oxide glasses at room temperature, it gave a median 0.8 of the measured value, and 0.65 to 1.1 for eight in ten. About a quarter of those were measured as diffusivities, which we multiplied by our own heat capacities. For 19 oxide and nitride films the median was 0.8 too, but that range was 0.5 to 1.6, and it predicted the changes between one laboratory's films no better than assuming none. In–Zn and In–Ga–Zn oxides read 0.45 to 0.75, and no oxide of Hf or Zr could be checked. Other temperatures are nearly unchecked, and the cold values can be much lower still, as Si₃N₄'s was at 100 K.", "at_300_k_w_per_m_k": 0.767, "along_x_y_and_z_at_300_k_w_per_m_k": [0.755, 0.796, 0.75], "by_temperature_w_per_m_k": {"100 K": 0.446, "150 K": 0.579, "200 K": 0.668, "250 K": 0.728, "300 K": 0.767, "400 K": 0.814, "500 K": 0.839, "600 K": 0.853}}, "dielectric_response": {"method": "Perturbation theory in r²SCAN+rVV10 by our DFT code, on a shifted 2×2×2 mesh, with the ions' part from the harmonic modes at Γ. One soft mode can dominate that part in a cell.", "known_error": "These weren't themselves checked against measurements. In 356 oxide cells both constants were a median 2% above those of a method in VASP, whose static constant erred by about 25% against measured oxides. That one was 1.6 to 1.8 times too high for five of nine films with much La or Zr, and only 0.4 to 0.6 of the four highest measured constants, those of Nb₂O₅, SrTa₂O₆, LaLuO₃ and a bismuth borate.", "electronic_dielectric_constant": 4.48, "static_dielectric_constant": 14.7, "mean_born_charges_e": {"In": 3.22, "O": -2.14, "Zn": 2.12}}, "notes_on_the_results": {"remarks": ["1 of the 6 melts showed Bragg peaks at first, and ended amorphous only when cooled again, faster."]}, "run_times": ["r²SCAN+rVV10 relaxation, perturbation theory with a field and Allen–Feldman sums in our DFT code (99 atoms): 830 s on 16 vCPUs (AMD EPYC)."]}